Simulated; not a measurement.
{"formula": "Y5Cu3", "space_group": "P-1", "property": "relaxed structure and formation energy", "method": {"name": "r²SCAN", "program": "dft", "known_error": "On alloys and other crystals with few anions or none in our tests, it missed measured formation enthalpies by 0.05 eV per atom and volumes by 1.5% on average. Its competing phases and elements may have used any of our builds. Put on one zero, their energies agreed within 0.13 meV per atom in nine of ten, but about one magnetic run in fifty ended in another state."}, "notes": ["A learned potential took the relaxation's first steps, and DFT finished it. No distortion of lower symmetry was looked for, except any that an order of spins or orbitals brings, so the crystal may be unstable against one.", "The hull is built from a list of measured and predicted phases of these elements, in the same method. Most of those were relaxed by a learned potential and then loosely by DFT, which in a few left the potential's cell as it was.", "In our tests the cohesive energies of 22 transition metals missed by 0.4 eV per atom on average, and a compound carries its elements' errors in proportion.", "The states at the Fermi level are averaged over about 0.1 eV.", "A label such as Y1 counts that element's sites, in the structure's order.", "The formation energy is relative to hcp Y (ferromagnetic in r²SCAN, unlike the real metal; the moments lower that metal by about 40 meV per Y atom) and fcc Cu.", "r²SCAN can give a metal moments that are too large, or that the real one lacks, and can choose the wrong order."], "values": {"formation_energy_eV_per_atom": -0.132, "energy_above_hull_meV_per_atom": 50, "cohesive_energy_eV_per_atom": 4.17, "band_gap_eV": 0.0, "states_at_fermi_level_per_eV_per_atom": 0.99, "unenhanced_sommerfeld_coefficient_mJ_per_K2_per_mol_of_atoms": 2.34, "density_g_per_cm3": 5.27, "volume_Å3_per_atom": 25.04, "magnetic_order": "ferromagnetic", "kind_of_order_is_decided_in_this_method": true, "net_moment_μB_per_formula_unit": 0.46, "dimensions_of_bonding": 3, "is_polar": false, "nearest_neighbours_Å": {"Cu–Cu": 2.48, "Y–Cu": 2.76}, "neighbours": {"Y1": "5 Cu (4 at 2.89 to 2.99 and 1 at 3.75 Å) and 11 Y at 3.60 to 3.99 Å", "Y2": "5 Cu at 2.86 to 2.93 Å and 10 Y at 3.60 to 4.01 Å", "Y3": "4 Cu (2 at 2.78 to 2.80 and 2 at 3.26 to 3.28 Å, the nearest two 138° apart) and 8 Y at 3.43 to 3.75 Å", "Y4": "5 Cu (3 at 2.94 to 3.00 and 2 at 3.59 to 3.71 Å) and 11 Y at 3.56 to 3.99 Å [1 more Cu at 3.90 Å]", "Y5": "4 Cu at 2.76 to 2.90 Å and 10 Y at 3.56 to 3.87 Å", "Cu1": "1 Cu at 2.53 Å and 7 Y at 2.78 to 3.26 Å", "Cu2": "1 Cu at 2.48 Å and 8 Y (6 at 2.76 to 2.99 and 2 at 3.59 to 3.71 Å)", "Cu3": "8 Y (7 at 2.80 to 3.28 and 1 at 3.75 Å)"}, "lowest_mixture_of_other_formulas": [{"formula": "YCu", "space_group": "Pnma", "share_of_atoms": 0.75, "formation_energy_eV_per_atom": -0.242, "structure_is_from": "the Materials Project"}, {"formula": "Y", "share_of_atoms": 0.25}], "energy_above_that_mixture_meV_per_atom": 50}, "structure": {"cell": {"a": 6.517, "b": 7.148, "c": 9.027, "alpha": 88.69, "beta": 75.38, "gamma": 80.03}, "sites": [["Y", "2i", 0.009, 0.1771, 0.1595], ["Y", "2i", 0.1207, 0.3269, 0.7322], ["Y", "2i", 0.2784, 0.9429, 0.454], ["Y", "2i", 0.4159, 0.4026, 0.3374], ["Y", "2i", 0.443, 0.7662, 0.0488], ["Cu", "2i", 0.0425, 0.6529, 0.5426], ["Cu", "2i", 0.1895, 0.5054, 0.9998], ["Cu", "2i", 0.3835, 0.9808, 0.7875]], "relaxed_in": "r²SCAN", "before_relaxation": {"source": "a calculated one from the Alexandria database", "space_group": "P-1", "cell": {"a": 6.555, "b": 7.143, "c": 9.021, "alpha": 88.06, "beta": 75.56, "gamma": 79.42}, "sites": [["Y", "2i", 0.0127, 0.1733, 0.1587], ["Y", "2i", 0.1217, 0.33, 0.7328], ["Y", "2i", 0.2783, 0.9475, 0.4552], ["Y", "2i", 0.4197, 0.4074, 0.3387], ["Y", "2i", 0.4411, 0.7668, 0.0497], ["Cu", "2i", 0.0402, 0.6562, 0.543], ["Cu", "2i", 0.1906, 0.5059, 0.9991], ["Cu", "2i", 0.3834, 0.9804, 0.7867]]}}, "notes_on_the_results": {"notes": ["Another structure of this formula, one from Alexandria in space group P4/mmm, lies 9 meV per atom below the crystal. That structure has a formation energy of −0.141 eV per atom and 24.1 Å³ per atom, and is listed with 8 atoms in its primitive cell. On its own mesh of k-points, that structure's gap is zero in r²SCAN."]}, "run_times": {"relaxation_and_ground_state": ["The learned potential PET-MAD, first guess at the structure, which DFT may not use (16 atoms): 11 s on 4 vCPUs (AMD EPYC).", "r²SCAN single point, 13 runs (16 atoms): from 14 s (90 k-points, light settings) to 4.1 min (90 k-points, spin-polarised, light settings) on 16 vCPUs (Intel Xeon), summing to 21 min.", "r²SCAN relaxation, 2 runs (16 atoms, 6 steps): 51 s (96 k-points) and 2.5 min (100 k-points, spin-polarised) on 16 vCPUs (Intel Xeon).", "r²SCAN single point with band energies (16 atoms, 270 k-points, bands at 346 k-points, spin-polarised): 4.3 min on 16 vCPUs (Intel Xeon).", "Together these used 7.7 vCPU-hours."]}}